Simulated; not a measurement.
{"material": "LaCuPb", "space_group": "P6_3/mmc (194)", "method": "Plane-wave PAW DFT in our DFT code, on a perfect, fully ordered crystal, which may really be disordered, or stable only at another pressure or temperature. The main method, r²SCAN, relaxed it at 0 K within its space group, and searched its primitive cell for a lower electronic or magnetic state. Its Fermi surface is in r²SCAN, PBEsol, LAK (the meta-GGA of Lebeda, Aschebrock and Kümmel), HSE06 and r²SCAN with spin–orbit coupling, all from that structure and any moments, with no further search. Spin–orbit coupling is left out unless it's named. The interpolated bands were cut into sheets at a row of energies, for a thermal mean at 295 K, and Chambers's formula was summed over the electrons' semiclassical orbits on them, without magnetic breakdown. Except in any section on phonons, the scattering isn't calculated. Every state is assumed to have either the same mean free path λ or the same relaxation time, whose size then cancels from the weak-field Hall coefficient.", "definitions": "The Hall tensor R is that of E = (R B) × J, and is negative for electrons. Its mean is a third of its trace. The Hall density is 1/|eR|, from that mean, and counts the carriers only for a single round pocket. ρλ is the resistivity times an equal path, and its mean is that of the mean conductivity. The Hall mobility is the size of the mean R over the mean resistivity, so in an anisotropic metal it mixes directions. It's left out where the anisotropy is extreme, or puts it above the mobility for every choice of axes. The ballistic conductance is per area of the named plane. x lies along a, y in the plane of a and b, and z at right angles to both.", "tests": "Our tests, as shares of a Hall tensor's largest component (or of 0.5e-10 m³/C, if that is more), for assumed scattering: in the main method, finer meshes and sheets moved about 4,000 metals' tensors at 0 K by a median 0.3%, about one in 100 by over 10%, and the worst by 56%. Our own sum over the triangles stands in for the orbits where the usual sheets failed, where ρλ differs over tenfold between directions, or where the tensors at 0 and 295 K lie very far apart. In PBEsol, VASP with BoltzTraP2 repeated 131 cells of up to 8 atoms within a median 2.5% for equal paths and 5% for equal times, though a tenth were over about 20% off, and the worst 73%. The finer settings moved the mean transverse magnetoresistance at 100 T nm by a median 0.3% of itself and up to 20%, where it's over 0.001%. HSE06's k-mesh is twice as coarse as the others', and neither it nor the phonons' meshes were tested.", "lab_check": "Our Hall coefficients missed their lab check, which was fixed beforehand for equal paths. In 15 nonmagnetic compounds at room temperature, two of them silicides and none an aluminide, the main method's differed from the measured ones by a median 59%, with one sign wrong, and 5 of 14 elements' signs were wrong too. For equal times the compounds' differed by 57%, with no sign wrong. With the phonons' own scattering they differed by 39%, with no sign wrong, in the 14 that gave a value. Most of the measurements are of films or were read off figures, and three doubtful ones were left out. Other studies of three of our worst misses, which we looked for only afterwards, differ from those used by up to tenfold and lie nearer to ours, so these figures may overstate our errors up to twofold.", "series": ["Crystals in P6_3/mmc with 2 Cu, 2 La and 2 X in the primitive cell: Hall coefficients"], "doubts": ["Some of these results are doubtful; see the notes after them."], "with_the_phonons'_scattering": "Its phonons weren't calculated, so its stability is unchecked too.", "Hall_coefficient_at_295_K_for_assumed_scattering_1e-10_m3_C": {"r²SCAN": {"equal_mean_free_paths": {"field along a": -7.42, "field along c": -0.863, "mean": -5.24}, "equal_relaxation_times": {"field along a": 37.2, "field along c": 32.8, "mean": 35.7}}, "PBEsol": {"equal_mean_free_paths": {"field along a": -5.95, "field along c": -0.082, "mean": -4.0}, "equal_relaxation_times": {"field along a": 13.0, "field along c": 17.6, "mean": 14.5}}, "LAK": {"equal_mean_free_paths": {"field along a": -6.33, "field along c": -0.547, "mean": -4.41}, "equal_relaxation_times": {"field along a": 25.4, "field along c": 33.1, "mean": 28.0}}, "HSE06": {"equal_mean_free_paths": {"field along a": -6.29, "field along c": -1.08, "mean": -4.55}, "equal_relaxation_times": {"field along a": 20.0, "field along c": 25.8, "mean": 21.9}}, "r²SCAN with spin–orbit coupling": {"equal_mean_free_paths": {"field along a": -17.5, "field along c": -7.16, "mean": -14.1}, "equal_relaxation_times": {"field along a": 14.5, "field along c": 9.94, "mean": 13.0}}}, "its_mean_for_equal_paths": {"sign": "All 5 methods with a value have it negative, though they share that assumption.", "range_across_methods_1e-10_m3_C": 10.1, "as_percent_of_their_mean_size": 160.0, "equal_times_give_the_opposite_sign_in": ["r²SCAN", "PBEsol", "LAK", "HSE06", "r²SCAN with spin–orbit coupling"]}, "by_band_in_r²SCAN_for_equal_paths": {"about": "The bands near the Fermi level, upwards in energy, but for those with next to no part. Two that a screw axis sticks together on a face of the zone count as one.", "bands": [{"percent_of_the_conductivity": 5.0, "part_of_the_mean_Hall_coefficient_1e-10_m3_C": 6.39}, {"percent_of_the_conductivity": 39.2, "part_of_the_mean_Hall_coefficient_1e-10_m3_C": 22.7}, {"percent_of_the_conductivity": 55.7, "part_of_the_mean_Hall_coefficient_1e-10_m3_C": -34.4}]}, "magnetoresistance": {"about": "The rise of the resistivity in a field, in % and to no finer than 0.001, for equal paths. It depends only on the field times the path. A mean is over fields and currents along x, y and z. These values have no lab check.", "transverse_mean": {"r²SCAN": {"100 T nm": 3.2, "1000 T nm": 100.0}, "PBEsol": {"100 T nm": 3.0, "1000 T nm": 87.0}, "LAK": {"100 T nm": 3.5, "1000 T nm": 100.0}, "HSE06": {"100 T nm": 3.5, "1000 T nm": 98.0}, "r²SCAN with spin–orbit coupling": {"100 T nm": 1.5, "1000 T nm": 77.0}}, "longitudinal_mean": {"r²SCAN": {"100 T nm": 0.51, "1000 T nm": 9.7}, "PBEsol": {"100 T nm": 0.66, "1000 T nm": 12.0}, "LAK": {"100 T nm": 0.67, "1000 T nm": 11.0}, "HSE06": {"100 T nm": 0.7, "1000 T nm": 12.0}, "r²SCAN with spin–orbit coupling": {"100 T nm": 0.32, "1000 T nm": 9.0}}, "in_r²SCAN_at_100_T_nm": {"field along x": {"current along x": 0.61, "current along y": 2.0, "current along z": 5.7}, "field along y": {"current along x": 2.0, "current along y": 0.63, "current along z": 5.7}, "field along z": {"current along x": 2.0, "current along y": 2.0, "current along z": 0.29}}}, "Fermi_surface": {"r²SCAN": {"rho_lambda_1e-16_ohm_m2": {"along a": 53.6, "along c": 109.0, "mean": 64.6}, "mean_speed_1e5_m_s": 5.32, "ballistic_conductance_1e15_S_m2": {"(0001)": 0.0757, "(10-10)": 0.127, "(11-20)": 0.13, "(10-11)": 0.122}}, "PBEsol": {"rho_lambda_1e-16_ohm_m2": {"along a": 41.3, "along c": 72.8, "mean": 48.3}, "mean_speed_1e5_m_s": 4.94, "ballistic_conductance_1e15_S_m2": {"(0001)": 0.105, "(10-10)": 0.164, "(11-20)": 0.169, "(10-11)": 0.162}}, "LAK": {"rho_lambda_1e-16_ohm_m2": {"along a": 51.7, "along c": 93.1, "mean": 60.7}, "mean_speed_1e5_m_s": 5.28, "ballistic_conductance_1e15_S_m2": {"(0001)": 0.0846, "(10-10)": 0.132, "(11-20)": 0.135, "(10-11)": 0.129}}, "HSE06": {"rho_lambda_1e-16_ohm_m2": {"along a": 48.8, "along c": 86.0, "mean": 57.0}, "mean_speed_1e5_m_s": 6.42, "ballistic_conductance_1e15_S_m2": {"(0001)": 0.0905, "(10-10)": 0.139, "(11-20)": 0.144, "(10-11)": 0.137}}, "r²SCAN with spin–orbit coupling": {"rho_lambda_1e-16_ohm_m2": {"along a": 51.1, "along c": 116.0, "mean": 62.8}, "mean_speed_1e5_m_s": 4.7, "ballistic_conductance_1e15_S_m2": {"(0001)": 0.0806, "(10-10)": 0.134, "(11-20)": 0.137, "(10-11)": 0.126}}}, "at_0_K": {"Hall_coefficient_1e-10_m3_C": {"r²SCAN": {"equal_mean_free_paths": {"field along a": -7.84, "field along c": -1.34, "mean": -5.68}, "equal_relaxation_times": {"field along a": 39.5, "field along c": 32.1, "mean": 37.0}}, "PBEsol": {"equal_mean_free_paths": {"field along a": -4.93, "field along c": -0.196, "mean": -3.35}, "equal_relaxation_times": {"field along a": 20.0, "field along c": 16.3, "mean": 18.8}}, "LAK": {"equal_mean_free_paths": {"field along a": -5.53, "field along c": -0.734, "mean": -3.93}, "equal_relaxation_times": {"field along a": 39.8, "field along c": 31.9, "mean": 37.2}}, "HSE06": {"equal_mean_free_paths": {"field along a": -5.47, "field along c": -1.06, "mean": -4.0}, "equal_relaxation_times": {"field along a": 32.7, "field along c": 24.8, "mean": 30.1}}, "r²SCAN with spin–orbit coupling": {"equal_mean_free_paths": {"field along a": -18.0, "field along c": -7.6, "mean": -14.5}, "equal_relaxation_times": {"field along a": 13.8, "field along c": 9.32, "mean": 12.3}}}, "largest_change_of_a_component_with_finer_meshes_and_sheets_in_r²SCAN": {"equal_mean_free_paths": {"1e-10_m3_C": 0.03, "percent_of_the_largest_component": 0.4}, "equal_relaxation_times": {"1e-10_m3_C": 0.044, "percent_of_the_largest_component": 0.1}}}, "copper_calculated_likewise": {"Hall_coefficient_at_295_K_1e-10_m3_C": {"with_the_phonons'_scattering": {"r²SCAN": -0.399, "PBEsol": -0.389, "RPBE": -0.477}, "equal_mean_free_paths": {"r²SCAN": -0.357, "PBEsol": -0.358, "LAK": -0.35, "HSE06": -0.375}, "equal_relaxation_times": {"r²SCAN": -0.452, "PBEsol": -0.453, "LAK": -0.444, "HSE06": -0.472}}, "transverse_magnetoresistance_at_100_T_nm_percent": {"r²SCAN": 0.027, "PBEsol": 0.027, "LAK": 0.027, "HSE06": 0.028}}, "structure_in_r²SCAN": {"conventional_cell": {"lengths_A": [4.6384, 4.6384, 8.3454], "angles_deg": [90.0, 90.0, 120.0]}, "primitive_vectors_A": [[4.6384, 0.0, 0.0], [-2.3192, 4.017, 0.0], [0.0, 0.0, 8.3454]], "fractional_sites": [["La", 0.0, 0.0, 0.0], ["La", 0.0, 0.0, 0.5], ["Cu", 0.3333, 0.6667, 0.25], ["Cu", 0.6667, 0.3333, 0.75], ["Pb", 0.3333, 0.6667, 0.75], ["Pb", 0.6667, 0.3333, 0.25]]}, "notes_on_the_results": {"doubts": ["The mean Hall coefficient's sign depends on the scattering: r²SCAN's for equal paths is the opposite of that for equal times, and so may be wrong.", "In r²SCAN its bands' parts of the mean Hall coefficient for equal paths nearly cancel, so unequal scattering could change even its sign.", "In r²SCAN its ρλ differs 2-fold between directions, so a polycrystal's Hall coefficient can lie far from this mean."]}, "run_times": ["r²SCAN relaxation of the crystal, with a search for lower electronic states, in our DFT code (6 atoms): 45 s on 32 vCPUs (AMD EPYC).", "r²SCAN Fermi sheets at 295 K, with their orbits in a magnetic field, in our DFT code (6 atoms): 548 s on 16 vCPUs (Intel Xeon).", "r²SCAN Fermi sheets at 0 K, with their orbits in a magnetic field, in our DFT code, 2 runs (6 atoms): 18 to 31 s each on 16 vCPUs (AMD EPYC, Intel Xeon).", "PBEsol Fermi sheets at 295 K, with their orbits in a magnetic field, in our DFT code (6 atoms): 151 s on 16 vCPUs (Intel Xeon).", "PBEsol Fermi sheets at 0 K, with their orbits in a magnetic field, in our DFT code (6 atoms): 23 s on 16 vCPUs (AMD EPYC).", "LAK Fermi sheets at 295 K, with their orbits in a magnetic field, in our DFT code (6 atoms): 381 s on 16 vCPUs (Intel Xeon).", "LAK Fermi sheets at 0 K, with their orbits in a magnetic field, in our DFT code (6 atoms): 29 s on 16 vCPUs (Intel Xeon).", "HSE06 Fermi sheets at 295 K, with their orbits in a magnetic field, in our DFT code (6 atoms): 337 s on 16 vCPUs (Intel Xeon).", "HSE06 Fermi sheets at 0 K, with their orbits in a magnetic field, in our DFT code (6 atoms): 63 s on 16 vCPUs (AMD EPYC).", "r²SCAN with spin–orbit coupling Fermi sheets at 295 K, with their orbits in a magnetic field, in our DFT code (6 atoms): 106 s on 16 vCPUs (AMD EPYC).", "r²SCAN with spin–orbit coupling Fermi sheets at 0 K, with their orbits in a magnetic field, in our DFT code (6 atoms): 73 s on 16 vCPUs (Intel Xeon)."]}